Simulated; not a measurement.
{"formula": "Ag3Zn3Al2", "space_group": "C2/m", "property": "relaxed structure and formation energy", "method": {"name": "r²SCAN", "program": "dft", "known_error": "On alloys and other crystals with few anions or none in our tests, it missed measured formation enthalpies by 0.05 eV per atom and volumes by 1.5% on average. Its competing phases and elements may have used any of our builds. Put on one zero, their energies agreed within 0.13 meV per atom in nine of ten, but about one magnetic run in fifty ended in another state."}, "notes": ["The hull is built from a list of measured and predicted phases of these elements, in the same method. Most of those were relaxed by a learned potential and then loosely by DFT, which in a few left the potential's cell as it was.", "In our tests the cohesive energies of 22 transition metals missed by 0.4 eV per atom on average, and a compound carries its elements' errors in proportion.", "The states at the Fermi level are averaged over about 0.1 eV.", "A label such as Ag1 counts that element's sites, in the structure's order.", "The formation energy is relative to fcc Ag, hcp Zn and fcc Al.", "Our list of phases has no other structure of this formula, so none was compared."], "structure": {"cell": {"a": 12.157, "b": 4.551, "c": 5.014, "beta": 113.15}, "sites": [["Ag", "2a", 0, 0, 0], ["Ag", "4i", 0.1329, 0, 0.5958], ["Zn", "2d", 0, 0.5, 0.5], ["Zn", "4i", 0.3779, 0, 0.8201], ["Al", "4i", 0.2475, 0, 0.1815]], "relaxed_in": "r²SCAN", "before_relaxation": {"source": "a calculated one from the Alexandria database", "space_group": "C2/m", "cell": {"a": 12.109, "b": 4.752, "c": 5.009, "beta": 113.17}, "sites": [["Ag", "2a", 0, 0, 0], ["Ag", "4i", 0.1333, 0, 0.6074], ["Zn", "2d", 0, 0.5, 0.5], ["Zn", "4i", 0.3793, 0, 0.8431], ["Al", "4i", 0.2496, 0, 0.2]]}}, "values": {"formation_energy_eV_per_atom": 0.015, "energy_above_hull_meV_per_atom": 58, "cohesive_energy_eV_per_atom": 2.51, "band_gap_eV": 0.0, "states_at_fermi_level_per_eV_per_atom": 0.23, "unenhanced_sommerfeld_coefficient_mJ_per_K2_per_mol_of_atoms": 0.53, "density_g_per_cm3": 7.47, "volume_Å3_per_atom": 15.94, "magnetic_order": "none", "dimensions_of_bonding": 3, "is_polar": false, "nearest_neighbours_Å": {"Zn–Zn": 2.58, "Ag–Zn": 2.67, "Ag–Al": 2.69}, "neighbours": {"Ag1": "4 Zn at 2.67 Å, 2 Al at 2.78 Å and 4 Ag (2 at 2.78 and 2 at 3.05 Å)", "Ag2": "4 Al (2 at 2.69, 1 at 2.71 and 1 at 2.92 Å), 5 Zn (2 at 2.72, 1 at 2.74 and 2 at 3.05 Å) and 3 Ag (1 at 2.78, 1 at 2.99 and 1 at 3.05 Å) [distorted anticuboctahedron]", "Zn1": "4 Zn (2 at 2.58 and 2 at 3.14 Å), 4 Ag at 2.72 Å and 2 Al at 2.85 Å", "Zn2": "3 Zn (1 at 2.58, 1 at 2.80 and 1 at 3.14 Å), 5 Ag (2 at 2.67, 1 at 2.74 and 2 at 3.05 Å) and 4 Al (2 at 2.74, 1 at 2.84 and 1 at 2.96 Å) [distorted anticuboctahedron]", "Al": "5 Ag at 2.69 to 2.92 Å, 5 Zn at 2.74 to 2.96 Å and 2 Al at 2.93 Å [anticuboctahedron]"}, "lowest_mixture_of_other_formulas": [{"formula": "AgZn2", "space_group": "Fd-3m", "share_of_atoms": 0.562, "formation_energy_eV_per_atom": -0.048, "structure_is_by_analogy": true}, {"formula": "AgAl", "space_group": "Pmmn", "share_of_atoms": 0.375, "formation_energy_eV_per_atom": -0.043, "structure_is_from": "Alexandria"}, {"formula": "Al", "share_of_atoms": 0.062}], "energy_above_that_mixture_meV_per_atom": 58}, "notes_on_the_results": {"notes": ["DFT reaches this structure both by itself and after a learned potential has taken the relaxation's first steps. No distortion of lower symmetry was looked for, except any that an order of spins or orbitals brings, so the crystal may be unstable against one.", "No lower state came from starting with parallel spins."]}, "run_times": {"relaxation_and_ground_state": ["The learned potential PET-MAD, first guess at the structure, which DFT may not use (8 atoms): 9 s on 4 vCPUs (AMD EPYC).", "r²SCAN single point, 5 runs (8 atoms): from 6 s (256 k-points, light settings) to 15 s (256 k-points, spin-polarised, light settings) on 4 vCPUs (AMD EPYC), summing to 58 s.", "r²SCAN single point (8 atoms, 768 k-points): 10 s on 16 vCPUs (Intel Xeon).", "r²SCAN relaxation, 2 runs (8 atoms): 12 s (320 k-points, 6 steps) and 17 s (768 k-points, 5 steps) on 16 vCPUs (AMD EPYC).", "r²SCAN relaxation, 2 runs (8 atoms, 120 k-points): 9 s (2 steps) and 21 s (9 steps) on 4 vCPUs (AMD EPYC).", "r²SCAN single point with band energies (8 atoms, 384 k-points, bands at 468 k-points): 17 s on 16 vCPUs (AMD EPYC).", "Together these used 21 vCPU-minutes."]}}